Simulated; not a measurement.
{"property": "segregation of a dopant, solute or vacancy to a planar fault", "host": "Zr", "host_structure": "hcp", "fault": "I2 stacking fault on (0 0 0 1)", "guest": "P on a site of Zr", "series": ["Guests on sites of Zr at the I2 stacking fault on (0 0 0 1) in hcp Zr"], "definition": "A segregation energy is that of the cell with the guest at a site, less that with it at the reference, 11.6 Å from the fault's middle. A negative one means that the fault binds the guest.", "method": "r²SCAN, with plane waves and PAW, in a fixed periodic cell of 120 sites, in which the faults lie 26 Å apart and the guest 11.2 Å from its images. The learned potential PET-MAD, which knows no charge, relaxed 12 starts, with the guest or its neighbours pushed off each site. r²SCAN relaxed every atom, from each ideal site, keeping each start's symmetry. The plane waves faded out smoothly about a cutoff of 300 eV, with Gaussian smearing of 0.2 eV, and energies are taken to zero width. It was relaxed on 3×3×1 k-points, and its energy is on 6×6×2. The DFT code's search for lower electronic states ran on each final structure, on the coarser mesh, and included magnetic ones. PBEsol and RPBE repeated the main sites as single points on r²SCAN's structures, at 300 and 300 eV. The structures were scaled by 0.986 for PBEsol and 1.007 for RPBE, which brings the pure host to that functional's own volume. There is no spin–orbit coupling, and no vibration or temperature. Neighbours are listed out to 3.89 Å, or to 1.22 times the nearest one's distance if that is more.", "known_errors": "No segregation energy has been checked directly. The changes that they imply in an intrinsic fault's energy missed their check against four measured alloys of Cu and Ag, with 5 to 10% of solute: all fell, as measured, but the median error was 75% (8 mJ/m²), and the three of Cu fell too far. Wider or longer cells, or denser k-meshes, moved the energies of ten substitutional solutes in nonmagnetic elemental metals by 0.005 eV (5%) on average, and at most by 0.02. Larger cells weren't tried in compounds. A search with three times the starts and no symmetry changed one of 13 cases drawn at random, none of them an interstitial, by over 0.01 eV. That was Ni in TiN, by 0.06, which can leave its site in several directions. A metal's expansion is an estimate, corrected by the finer mesh's stress and a guessed stiffness, and can differ by 0.05 Å from its relaxed structure's.", "segregation_energy_on_the_site_nearest_the_fault's_middle_eV": {"r2SCAN": -0.512, "PBEsol": -0.442, "RPBE": -0.446}, "agreement": "The methods agree on the sign. They span 0.07, or 15% of their mean size.", "sites": [{"height_ang": -1.29, "segregation_energy_eV": {"r2SCAN": -0.512, "PBEsol": -0.442, "RPBE": -0.446}, "r2SCAN": {"without_the_guest": {"stacking": "cubic", "neighbours_ang": "6 Zr at 3.195, 6 Zr at 3.245"}, "neighbours_ang": "2 Zr at 3.042, 1 Zr at 3.052, 2 Zr at 3.068, 1 Zr at 3.074, 2 Zr at 3.103, 2 Zr at 3.109, 2 Zr at 3.116", "move_off_the_site_ang": 0.03, "segregation_on_the_coarser_mesh_eV": -0.596}}, {"height_ang": -3.88, "segregation_energy_eV": {"r2SCAN": -0.213, "PBEsol": -0.151, "RPBE": -0.168}, "r2SCAN": {"without_the_guest": {"stacking": "hexagonal", "neighbours_ang": "6 Zr at 3.195, 6 Zr at 3.245"}, "neighbours_ang": "3 Zr at 3.044, 2 Zr at 3.067, 1 Zr at 3.076, 2 Zr at 3.149, 4 Zr at 3.156", "move_off_the_site_ang": 0.02, "segregation_on_the_coarser_mesh_eV": -0.276}}, {"height_ang": -9.04, "segregation_energy_eV": {"r2SCAN": 0.003}, "r2SCAN": {"without_the_guest": {"stacking": "hexagonal", "neighbours_ang": "6 Zr at 3.185, 6 Zr at 3.245"}, "neighbours_ang": "5 Zr at 3.058, 1 Zr at 3.062, 6 Zr at 3.130", "move_off_the_site_ang": 0.01, "segregation_on_the_coarser_mesh_eV": -0.012}}, {"height_ang": -11.62, "role": "the reference", "stands_at_eV": 0.0, "r2SCAN": {"without_the_guest": {"stacking": "hexagonal", "neighbours_ang": "6 Zr at 3.187, 6 Zr at 3.245"}, "neighbours_ang": "6 Zr at 3.064, 6 Zr at 3.130", "move_off_the_site_ang": 0.0}}], "change_in_the_fault's_energy_for_each_percent_of_those_sites_mJ_per_m2": {"about": "It's an estimate for dilute guests spread at random, with no segregation. One part sums the energies on the 4 atomic planes of Zr nearest the fault, and is uncertain by about 0.4, from the reference alone. The other is from the clean fault's energies in the DFT code under biaxial strains of ±2%, as each per cent changes the lattice by −0.238%, taken as alike along all axes.", "r2SCAN": -27.4, "its_parts": {"from_the_sites": -25.5, "from_the_lattice": -2.0}}, "relaxation_volume_at_the_reference_from_the_cell's_pressure_r2SCAN_ang3": -16.8, "clean_fault_r2SCAN": {"energy_mJ_per_m2": 286, "expansion_along_the_normal_ang": 0.04, "volume_for_each_site_ang3": 23.54}, "perfect_crystal_r2SCAN": {"space_group": "P6_3/mmc (194)", "unstrained_cell_to_which_the_indices_refer": {"a_ang": 3.245, "b_ang": 3.245, "c_ang": 5.155, "alpha": 90.0, "beta": 90.0, "gamma": 120.0}, "bulk_modulus_at_fixed_shape_and_sites_GPa": 95}, "structures_r2SCAN": {"about": "The atoms are those nearest the guest, in Å from it, with z along the fault's normal.", "cell_ang": [[9.734, -5.62, 0.0], [0.0, 11.24, 0.0], [-1.622, -0.937, 25.819]], "at_a_height_of_-1.29_ang": ["P 0.000 0.000 0.000", "Zr 0.006 -1.794 2.456", "Zr -1.551 0.903 2.456", "Zr 1.564 0.903 2.460", "Zr 1.534 -0.891 -2.503", "Zr -0.004 1.774 -2.503", "Zr -1.544 -0.891 -2.505", "Zr 1.551 2.688 -0.029", "Zr 3.103 -0.001 -0.029", "Zr -1.555 -2.692 -0.028", "Zr -3.109 0.000 -0.028", "Zr 1.553 -2.701 -0.029", "Zr -1.562 2.696 -0.029", "Zr -3.287 -1.898 2.575", "Zr 3.300 -1.896 2.574", "Zr 0.008 3.806 2.574", "Zr 3.279 1.893 -2.628", "Zr -0.005 -3.789 -2.630", "Zr -3.284 1.891 -2.630", "Zr 0.001 0.000 -5.135", "Zr -1.608 -0.929 5.112", "Zr 1.622 -0.930 5.111", "Zr 0.006 1.870 5.111", "Zr -1.620 -4.637 2.527", "Zr -4.825 0.915 2.527", "Zr 1.638 -4.638 2.530", "Zr -3.197 3.738 2.530", "Zr 4.822 -0.932 -2.593", "Zr 1.604 4.642 -2.593", "Zr 3.213 -3.720 -2.595"], "at_the_reference": ["P 0.000 0.000 0.000", "Zr 1.540 -0.889 -2.493", "Zr 0.000 1.778 -2.493", "Zr -1.541 -0.890 -2.493", "Zr -1.543 -0.891 2.494", "Zr 1.540 -0.890 2.496", "Zr -0.001 1.779 2.496", "Zr 1.594 2.694 0.001", "Zr 3.130 0.033 0.001", "Zr -1.536 -2.728 0.001", "Zr -3.130 0.034 0.001", "Zr 1.537 -2.727 0.001", "Zr -1.593 2.695 0.001", "Zr 0.000 -3.802 -2.585", "Zr -3.293 1.901 -2.585", "Zr 3.295 1.902 -2.585", "Zr 0.000 -3.804 2.590", "Zr -3.294 1.901 2.590", "Zr 3.294 1.902 2.591", "Zr 0.000 0.000 5.121", "Zr 0.003 0.002 -5.125", "Zr 4.813 -0.913 -2.546", "Zr 1.616 4.625 -2.546", "Zr 3.197 -3.714 -2.546", "Zr -1.617 4.626 -2.546", "Zr 3.198 -3.713 2.551", "Zr -1.617 4.626 2.551", "Zr -4.815 -0.914 2.550", "Zr -3.199 -3.713 2.550", "Zr -4.851 -2.801 0.000"]}, "run_times": ["r²SCAN relaxation of the perfect crystal, in the DFT code (2 atoms): 15 s on 8 vCPUs (AMD EPYC).", "r²SCAN relaxation of a fault, with single points of it and of the perfect crystal, in the DFT code (10 atoms): 122 s on 16 vCPUs (AMD EPYC).", "a search of a guest's sites and forms on the learned potential PET-MAD (120 atoms): 26 s on 16 vCPUs (AMD EPYC).", "r²SCAN runs of the wide cell without a guest, in the DFT code, 2 runs (120 atoms): 129 to 317 s each on 16 vCPUs (AMD EPYC 9755, Intel Xeon).", "r²SCAN relaxation and single point of a guest at one site, in the DFT code, 4 runs (120 atoms): 702 to 866 s each on 16 vCPUs (AMD EPYC, Intel Xeon 6975P-C).", "PBEsol search for the perfect crystal's volume, in the DFT code (2 atoms): 27 s on 8 vCPUs (Intel Xeon).", "PBEsol single points on r²SCAN's structures, in the DFT code, 3 runs (120 atoms): 382 to 556 s each on 16 vCPUs (AMD EPYC).", "RPBE search for the perfect crystal's volume, in the DFT code (2 atoms): 25 s on 8 vCPUs (Intel Xeon).", "RPBE single points on r²SCAN's structures, in the DFT code, 3 runs (120 atoms): 511 to 673 s each on 16 vCPUs (AMD EPYC, Intel Xeon)."]}